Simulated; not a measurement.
{"formula": "WCrRhIr", "space_group": "Pmmm", "property": "magnetocrystalline anisotropy and orbital moments", "method": {"name": "r²SCAN with spin–orbit coupling, in the projected form, by second variation, summed by tetrahedra", "program": "dft", "known_error": "On 20 ferromagnetic metals in our tests, given their measured structures and orders, it had the measured easy direction for 16 and the anisotropy constant within a factor of two for 10, but another order can reverse its sign. r²SCAN has no unique form for spins that can tilt. On 60 random magnets with small cells, in the DFT code but with smearing, older PAW data and coarser k-meshes, the spin–orbit part in its multicollinear form, which we trust less, differed from the projected form's by a median of 21%, and had the other sign for 6. In the projected form, second variation came within 10% of self-consistent runs for 56 of the 58 of those that had both."}, "notes": ["With so heavy an element, second variation can be a third off a self-consistent result.", "The anisotropy is for 0 K, and includes the dipolar energy. We haven't tested the orbital moments against measurements.", "The remaining notes are on the crystal's structure and ground state.", "r²SCAN puts the magnetic metals Cr, Fe and Co too low in energy beside many of their compounds, so one that has been made can seem unstable, most of all where that element is among its competing phases.", "r²SCAN can give a metal moments that are too large, or that the real one lacks, and can choose the wrong order."], "structure": {"cell": {"a": 3.781, "b": 3.83, "c": 3.863}, "sites": [["W", "1a", 0, 0, 0], ["Cr", "1g", 0, 0.5, 0.5], ["Rh", "1d", 0.5, 0, 0.5], ["Ir", "1f", 0.5, 0.5, 0]], "relaxed_in": "r²SCAN", "starting_structure": "a calculated one from the Alexandria database"}, "values": {"anisotropy_constant_MJ_per_m3": 1.03, "anisotropy_energy_meV_per_magnetic_atom": 0.36, "easy_axis": "c", "hard_axis": "a", "direction_is_clear_of_the_k_point_error": true, "orbital_moments_μB": {"spins along c": {"Cr": -0.009}, "spins along b": {"Cr": 0.006}}}, "ground_state": {"method": "r²SCAN", "program": "dft", "energy_above_hull_meV_per_atom": 65, "magnetic_order": "antiferromagnetic"}, "notes_on_the_results": {"notes": ["In the calculated order, spins are opposed in all of the Cr–Cr pairs at 3.78 Å and in all at 3.83 Å. The real crystal's pattern can be another.", "Spin–orbit coupling is added to the collinear state by second variation. In r²SCAN the spin moments within atomic spheres are Cr ±2.02 μB.", "The easiest direction is c. Spins along b cost 0.361 meV per magnetic atom more, and along a, the hardest, 1.220. The barrier between the first two is K = 1.03 MJ/m³, to within about 0.06 from the k-points and how they are summed.", "In meV per magnetic atom, the energy along b less that along c is made of +0.361 from spin–orbit coupling in second variation with smearing, +0.000 from removing the smearing and +0.000 from the dipolar fields between the atoms (without a sample's shape). Half the change in each element's spin–orbit energy is W −0.056, Cr +0.022, Rh −0.018, Ir +0.244. That splits what two elements cause together equally between them, and would add up to the first part if second order were exact. Here the shares add up to +0.192, which is far from it, so they are at best a rough guide to which element causes the anisotropy.", "Orbital moments are means over a site's atoms, projected on orthogonalised (Löwdin) atomic orbitals, in second variation, and positive where parallel to the atom's spin.", "The dipolar part is summed over the spin density of the run without spin–orbit coupling. It leaves out each atom's field on itself, taking an atom to be all the points that lie nearest to it.", "In its projected form, r²SCAN sees the spin density only along the direction that is being tested, so a tilt of the spins away from that direction has no exchange field.", "The finest k-mesh has 9,261 points. The directions' energies are summed on it by tetrahedra, which have no smearing but converge more slowly with the k-mesh. The density, the spin and orbital moments and the elements' shares have a Gaussian smearing of 0.1 eV. The PAW data and the cutoff, of 627 eV, are the defaults of the DFT code."]}, "run_times": {"this_property": ["r²SCAN single point (8 atoms, 7×7×7 k-mesh, spin-polarised): 32 s on 4 vCPUs (Intel Xeon).", "NumPy and SciPy, dipolar sum over the spin density: 4 s on 4 vCPUs (Intel Xeon).", "r²SCAN single point with force-theorem magnetic anisotropy, continued from the converged state, 2 runs (8 atoms, 7×7×7 k-mesh, spin-polarised): 3.5 min (14×14×14 k-mesh for the non-self-consistent bands) and 9.9 min (21×21×21 k-mesh for the non-self-consistent bands) on 4 vCPUs (Intel Xeon).", "Together these used 56 vCPU-minutes."]}}